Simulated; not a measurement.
{"formula": "CsUO3Cl", "space_group": "P2_1/m", "property": "orbital make-up of the electronic states", "method": {"name": "r²SCAN, with Löwdin's projections of the states", "program": "our DFT code", "known_error": "In our tests on 61 crystals, our DFT code and VASP agreed within 0.05 eV on a centre and 1 point on a share nine times in ten, but another choice of orbitals often changes a share by 10 to 60% of itself, and typically moves a centre by 0.1 eV, or by 0.3 for an early metal's d and 0.7 for a metal's p."}, "notes": ["Our DFT code projects the states on free atoms' orbitals, made orthogonal by Löwdin's method, and our own script averages over energy, so counts and shares are approximate.", "A shell's centre is the mean energy of the middle 80% of its filled states, over all its element's atoms, and its marks are the means around their 10% and 90% points. Its count includes its share of the bonds, so a formally empty shell has one too.", "What a shell has below the lowest energy that is counted, as in the 2s bands of N, O and F, is left out, so its count can be short.", "Energies are from the valence-band top, and states are counted down to −12 eV, or −17 for Cs 5p. A shell may have gaps between its marks, so its centre is a mean and needn't be a level. Weight in a distant band can pull a mark far out, and the centre too.", "In reality the 5f states of U are much changed by spin–orbit coupling and by correlation, which are left out, so their figures are only a rough guide.", "The shares of the highest filled and the lowest empty state are means over any states that are degenerate with them. Those within 0.3 eV can differ, since a flatter band nearby can outweigh that state.", "The rest of the states lies in shells that aren't named, such as most elements' outer s, or in no orbital, as between the atoms. Most metals' empty p shells aren't projected on, so their neighbours' counts and shares take in part of that weight.", "The empty d shell of Cs isn't projected on, so the other atoms' shares take in part of that weight.", "The d shell of U is wide enough to take in part of the neighbours' states, so its weight in the filled states can be too high.", "These states are calculated without spin–orbit coupling, which would split Cs 5p.", "The remaining notes are on the crystal's structure and ground state.", "Where empty 5f levels set the gap, that in r²SCAN can be far narrower than a hybrid functional's, and we haven't tested it against measurement.", "With spin–orbit coupling a gap in r²SCAN is usually too narrow, so it needn't be nearer the real one than the gap without."], "structure": {"cell": {"a": 7.835, "b": 4.138, "c": 8.89, "beta": 105.58}, "sites": [["Cs", "2e", 0.148, 0.25, 0.2527], ["U", "2e", 0.3815, 0.25, 0.8309], ["O", "2e", 0.175, 0.25, 0.8894], ["O", "2e", 0.5529, 0.25, 0.0815], ["O", "2e", 0.5742, 0.25, 0.7548], ["Cl", "2e", 0.7796, 0.25, 0.4082]], "relaxed_in": "r²SCAN", "starting_structure": "a measured one from the Crystallography Open Database"}, "values": {"filled_shells": {"Cs 5p": {"electrons_per_atom": 6.0, "centre_eV": -6.57, "lower_mark_eV": -6.9, "upper_mark_eV": -5.9}, "U 6d": {"electrons_per_atom": 1.7, "centre_eV": -3.37, "lower_mark_eV": -4.2, "upper_mark_eV": -2.4}, "U 5f": {"electrons_per_atom": 2.6, "centre_eV": -1.99, "lower_mark_eV": -3.2, "upper_mark_eV": -0.7}, "O 2p": {"electrons_per_atom": 4.4, "centre_eV": -2.54, "lower_mark_eV": -3.9, "upper_mark_eV": -0.8}, "Cl 3p": {"electrons_per_atom": 5.5, "centre_eV": -1.68, "lower_mark_eV": -2.7, "upper_mark_eV": -1.0}}, "shares_within_0.3_eV_of_the_valence_band_top_percent": {"O 2p": 70, "U 5f": 20, "Cl 3p": 1, "the rest": 9}, "shares_within_0.3_eV_of_the_conduction_band_bottom_percent": {"U 5f": 97, "Cl 3p": 1, "O 2p": 1}, "shares_of_the_highest_filled_state_percent": {"O 2p": 70, "U 5f": 20, "Cl 3p": 1, "the rest": 10}, "shares_of_the_lowest_empty_state_percent": {"U 5f": 100}}, "ground_state": {"method": "r²SCAN", "program": "our DFT code", "energy_above_hull_meV_per_atom": 0, "magnetic_order": "none"}, "notes_on_the_results": {"notes": ["The highest energy at which Cs 5p holds most of the states is −6.23 eV, and the next band begins 1.80 eV above that."]}, "run_times": {"this_property": ["Our DFT code, r²SCAN single point with density of states (12 atoms, 72 k-points, 784-point k-mesh for the density of states): 24 s on 16 vCPUs (AMD EPYC)."]}}